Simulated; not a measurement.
{"formula": "K2Cd2OSe2", "space_group": "C2/m", "property": "effective masses", "method": {"name": "r²SCAN+rVV10 without spin–orbit coupling or phonons, as the bare bands' conductivity masses, averaged over each edge's carriers at 300 K", "program": "The DFT code and BoltzTraP2 26.3.1", "known_error": "In our tests against HSE06 with spin–orbit coupling, r²SCAN's mean masses were 8% off for the electrons of 12 semiconductors and 13% off for the holes of nine, which were mostly too light."}, "notes": ["A carrier's mass is the harmonic mean over directions.", "The distance to the next band is the least at one k-point, among the states within 0.1 eV of the edge.", "The remaining notes are on the crystal's structure and ground state.", "The gap of an oxide of Zn, Cd, In or tetravalent Sn in r²SCAN+rVV10 is often half the real one."], "values": {"electron_mass_mₑ": 0.24, "electron_masses_by_direction_mₑ": {"at 11° from c": 0.27, "across that direction": 0.22}, "electron_density_of_states_mass_mₑ": 0.23, "effective_density_of_conduction_states_at_300_K_per_cm3": 2.8e+18, "conduction_bottom_at": "Γ", "distance_to_the_next_conduction_band_eV": 1.82, "hole_mass_mₑ": 1.0, "hole_masses_by_direction_mₑ": {"along b": 0.39, "at 17° from c": 3.5, "at 17° from the normal to the bc plane": 6.6}, "hole_density_of_states_mass_mₑ": 2.4, "effective_density_of_valence_states_at_300_K_per_cm3": 9.2e+19, "valence_top_at": "Γ", "distance_to_the_next_valence_band_eV": 0.01}, "structure": {"cell": {"a": 12.979, "b": 4.194, "c": 7.393, "beta": 120.93}, "sites": [["K", "4i", 0.4538, 0, 0.7124], ["Cd", "4i", 0.1815, 0, 0.0835], ["O", "2a", 0, 0, 0], ["Se", "4i", 0.1833, 0, 0.709]], "relaxed_in": "r²SCAN+rVV10", "starting_structure": "a calculated one from the Alexandria database"}, "ground_state": {"method": "r²SCAN+rVV10", "program": "dft", "energy_above_hull_meV_per_atom": 31, "magnetic_order": "none"}, "run_times": {"this_property": ["r²SCAN+rVV10 single point with band energies, 2 runs (7 atoms, 54 k-points): 7 s (bands at 1 k-point) and 13 s (bands at 88 k-points) on 4 vCPUs (Intel Xeon).", "r²SCAN+rVV10 single point with band energies, 4 runs (7 atoms, 54 k-points): from 6 s to 15 s (both of those: bands at 320 k-points) on 16 vCPUs, summing to 39 s.", "BoltzTraP2, band interpolation and Boltzmann transport (7 atoms, 4 bands, 592 irreducible k-points): 6 s on 4 vCPUs (Intel Xeon).", "Together these used 12 vCPU-minutes."]}}